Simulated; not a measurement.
{"formula": "YAuBi2", "space_group": "P4/nmm", "property": "relaxed structure and formation energy", "method": {"name": "r²SCAN+rVV10", "program": "dft"}, "notes": ["A learned potential took the relaxation's first steps, and DFT finished it. No distortion of lower symmetry was looked for, except any that an order of spins or orbitals brings, so the crystal may be unstable against one.", "The hull is built from a list of measured and predicted phases of these elements, in the same method. Most of those were relaxed by a learned potential and then loosely by DFT, which in a few left the potential's cell as it was.", "In our tests the cohesive energies of 22 transition metals missed by 0.4 eV per atom on average, and a compound carries its elements' errors in proportion.", "Without spin–orbit coupling, which lowers free atoms of Tl, Pb, Bi and Po, the cohesive energy is too high.", "The states at the Fermi level are averaged over about 0.1 eV.", "A label such as Bi1 counts that element's sites, in the structure's order.", "The formation energy is relative to hcp Y (ferromagnetic in r²SCAN+rVV10, unlike the real metal; the moments lower that metal by about 40 meV per Y atom), fcc Au and rhombohedral Bi.", "Our list of phases has no other structure of this formula, so none was compared."], "values": {"formation_energy_eV_per_atom": -0.575, "energy_above_hull_meV_per_atom": 62, "cohesive_energy_eV_per_atom": 3.89, "band_gap_eV": 0.0, "states_at_fermi_level_per_eV_per_atom": 0.33, "unenhanced_sommerfeld_coefficient_mJ_per_K2_per_mol_of_atoms": 0.77, "density_g_per_cm3": 11.39, "volume_Å3_per_atom": 25.64, "magnetic_order": "none", "formation_energy_with_spin_orbit_eV_per_atom": -0.552, "band_gap_with_spin_orbit_eV": 0.0, "states_at_fermi_level_with_spin_orbit_per_eV_per_atom": 0.3, "dimensions_of_bonding": 3, "is_polar": false, "nearest_neighbours_Å": {"Au–Bi": 2.97, "Y–Au": 3.22, "Bi–Bi": 3.24}, "neighbours": {"Y": "4 Au at 3.22 Å and 8 Bi (4 at 3.27 and 4 at 3.47 Å) [cuboctahedron; 1 more Bi at 4.15 Å]", "Au": "4 Bi at 2.97 Å, 4 Y at 3.22 Å and 4 Au at 3.24 Å", "Bi1": "4 Bi at 3.24 Å and 4 Y at 3.47 Å", "Bi2": "4 Au at 2.97 Å and 4 Y at 3.27 Å"}, "lowest_mixture_of_other_formulas": [{"formula": "Y3Au3Bi4", "space_group": "I-43d", "share_of_atoms": 0.833, "formation_energy_eV_per_atom": -0.765, "structure_is_by_analogy": true}, {"formula": "Bi", "share_of_atoms": 0.167}], "energy_above_that_mixture_meV_per_atom": 62}, "structure": {"origin_choice": 2, "cell": {"a": 4.589, "c": 9.743}, "sites": [["Y", "2c", 0.25, 0.25, 0.2323], ["Au", "2a", 0.75, 0.25, 0], ["Bi", "2b", 0.75, 0.25, 0.5], ["Bi", "2c", 0.25, 0.25, 0.8062]], "relaxed_in": "r²SCAN+rVV10", "before_relaxation": {"source": "a calculated one from the Alexandria database", "space_group": "P4/nmm", "origin_choice": 2, "cell": {"a": 4.688, "c": 9.667}, "sites": [["Y", "2c", 0.25, 0.25, 0.2269], ["Au", "2a", 0.75, 0.25, 0], ["Bi", "2b", 0.75, 0.25, 0.5], ["Bi", "2c", 0.25, 0.25, 0.8]]}}, "notes_on_the_results": {"notes": ["The values with spin–orbit coupling rest on a further run, with no atom moved. All the others leave it out. In our tests on four compounds of Pb, formation energies lay 0.12 eV per atom below measured enthalpies on average without the coupling, and 0.03 below with it. The coupling's change in the states at the Fermi level is only rough, above all near a band's edge, since its tetrahedra aren't corrected for the bands' curvature.", "The relaxed crystal is itself among the listed phases, one built by analogy.", "No lower state came from starting with parallel spins."], "on_the_method": {"known_error": "On compounds with a large volume per atom in our tests, it missed measured formation enthalpies by 0.06 eV per atom and volumes by 1.7% on average. Its competing phases and elements may have used any of our builds. Put on one zero, their energies agreed within 0.13 meV per atom in nine of ten, but about one magnetic run in fifty ended in another state."}}, "run_times": {"relaxation_and_ground_state": ["The learned potential PET-MAD, first guess at the structure, which DFT may not use (8 atoms): 9 s on 4 vCPUs (Intel Xeon).", "r²SCAN+rVV10 single point, 5 runs (8 atoms): from 15 s (192 k-points, light settings) to 25 s (192 k-points, spin-polarised, light settings) on 4 vCPUs (Intel Xeon), summing to 99 s.", "r²SCAN+rVV10 relaxation (8 atoms, 192 k-points, 7 steps): 10 s on 16 vCPUs (Intel Xeon).", "r²SCAN+rVV10 single point with band energies (8 atoms, 216 k-points, bands at 121 k-points): 12 s on 16 vCPUs (Intel Xeon).", "r²SCAN+rVV10 single point with density of states (8 atoms, 147 k-points, 1,176-point k-mesh for the density of states): 9 s on 16 vCPUs (Intel Xeon).", "r²SCAN+rVV10+SOC single point with density of states (8 atoms, 147 k-points, 1,176-point k-mesh for the density of states): 17 s on 16 vCPUs (AMD EPYC).", "Together these used 20 vCPU-minutes."]}}